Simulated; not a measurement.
{"formula": "Mg(BF4)2", "space_group": "C2/m", "property": "effective masses", "method": {"name": "r²SCAN+rVV10 without spin–orbit coupling or phonons, as the bare bands' conductivity masses, averaged over each edge's carriers at 300 K", "program": "The DFT code and BoltzTraP2 26.3.1"}, "notes": ["The layers lie in the ab plane.", "A carrier's mass is the harmonic mean over directions.", "The distance to the next band is the least at one k-point, among the states within 0.1 eV of the edge.", "Values are capped at 50 mₑ. A heavier mass is only rough, and the interpolation's noise can make it far too light.", "Coordinates of k are in the reciprocal axes of the conventional cell.", "The remaining notes are on the crystal's structure and ground state.", "The gap of a halide in r²SCAN+rVV10 is typically 25 to 35% too narrow, by our tests."], "caution": "Some of these results are doubtful; see the notes after them.", "structure": {"cell": {"a": 8.75, "b": 5.093, "c": 5.433, "beta": 89.83}, "sites": [["Mg", "2a", 0, 0, 0], ["B", "4i", 0.3407, 0, 0.2979], ["F", "4i", 0.2017, 0, 0.1638], ["F", "4i", 0.3171, 0, 0.543], ["F", "8j", 0.0748, 0.2758, 0.7769]], "relaxed_in": "r²SCAN+rVV10", "starting_structure": "a calculated one, made by putting other elements into a structure from the Materials Project or the Crystallography Open Database and relaxing it with the learned potential PET-OMat"}, "values": {"electron_mass_mₑ": 0.63, "electron_masses_by_direction_mₑ": {"at 5° from a": 0.62, "along b": 0.62, "at 5° from the normal to the ab plane": 0.66}, "electron_mass_within_layers_mₑ": 0.62, "electron_density_of_states_mass_mₑ": 0.63, "effective_density_of_conduction_states_at_300_K_per_cm3": 1.3e+19, "conduction_bottom_at": "Γ", "distance_to_the_next_conduction_band_eV": 3.97, "hole_mass_mₑ": 9.8, "hole_masses_by_direction_mₑ": {"along b": 6.5, "at 39° from the normal to the ab plane": 7.1, "at 39° from a": "over 50"}, "hole_mass_within_layers_mₑ": 9.3, "hole_density_of_states_mass_mₑ": 14, "effective_density_of_valence_states_at_300_K_per_cm3": 1.4e+21, "valence_top_at": "zone-boundary point k = (0, 0, 0.5)", "distance_to_the_next_valence_band_eV": 0.03}, "ground_state": {"method": "r²SCAN+rVV10", "program": "dft", "energy_above_hull_meV_per_atom": 0, "magnetic_order": "none"}, "notes_on_the_results": {"notes": ["Holes, whose edge lies at the zone-boundary point k = (0, 0, 0.5): 6.54 mₑ along b, 7.06 at 39° from the normal to the ab plane and 87 at 39° from a, with a harmonic mean of 9.80. Within the layers the mass runs from 6.54 mₑ along b to 15.9 along a, with a harmonic mean of 9.27. Their density-of-states mass, with all bands and valleys, is 14.4 mₑ. At the edge's own wavevector, the next band lies 0.23 eV lower. Among the states within 0.1 eV of the edge, that vertical distance falls to about 0.03 eV."], "on_the_method": {"known_error": "We have no test on bands as narrow as its holes', whose masses depend strongly on the functional, and whose real carriers often hop as small polarons, while in our tests the electrons' masses of 12 semiconductors were 8% off HSE06's."}}, "run_times": {"this_property": ["r²SCAN+rVV10 single point with band energies, 5 runs (11 atoms, 72 k-points): from 5 s (bands at 124 k-points) to 13 s (bands at 320 k-points) on 16 vCPUs, summing to 46 s.", "BoltzTraP2, band interpolation and Boltzmann transport (11 atoms, 5 bands, 559 irreducible k-points): 10 s on 4 vCPUs (Intel Xeon).", "Together these used 13 vCPU-minutes."]}}